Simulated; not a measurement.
{"conductor": "Ir (fcc)", "boundary": "Σ3 (112)[1-10] symmetric tilt boundary", "disorientation_deg": 60.0, "guest": "Si", "series": ["The resistance that guests add to the Σ3 (112)[1-10] symmetric tilt boundary of Ir (fcc)", "The resistance that Si adds to conductors' grain boundaries"], "method": "Landauer transmission at zero bias between two semi-infinite perfect crystals, from plane-wave PAW DFT in our DFT code, in r²SCAN, PBEsol, LAK (the meta-GGA of Lebeda, Aschebrock and Kümmel) and PBEsol+SOC (with spin–orbit coupling), all on one structure. The junction's potential comes from a slab of 62 atoms, with about 15 Å or more of each crystal, k-points that span 38 Å or more, a Gaussian smearing of 0.1 eV and no search for lower electronic states. Each crystal's potential comes from a bulk run of its own. The plane waves fade out smoothly around 570 eV in r²SCAN, 330 eV in PBEsol, 570 eV in LAK and 330 eV in PBEsol+SOC. The conductance per area, G, is averaged over the electrons' energies at 300 K, with the atoms at rest, and is summed over 891 inequivalent k-points in r²SCAN, which the program refined. With G₁ and G₂ the perfect crystals' ballistic conductances, the specific resistance is 1/G − (1/G₁ + 1/G₂)/2, a formula that takes the arriving electrons' directions to be randomised. 1 fΩ m² is 10⁻¹⁵ Ω m². Those sizes and methods are of the cell with 5.52 guests per nm². The clean boundary has the same cutoffs, in its own repeat.", "structure_found_by": "The clean boundary is flat, ordered and at 0 K. 2,336 trials on interatomic potentials, ranked by the learned potential PET-MAD, proposed its forms. r²SCAN relaxed the best in a periodic bicrystal, whose boundaries are about 13 Å apart, and this is the lowest that ended soundly, or the simplest that ties with it. It was then set between two perfect crystals at r²SCAN's lattice, which were held at the offset of that bicrystal's grains, and r²SCAN relaxed the 19 Å between them again, in a slab with about 7 Å or more of each. At 1.38 guests per nm², a learned potential proposed the guest's sites, r²SCAN relaxed 6 of them, and the lowest sound one was taken. Each denser cell starts from that site in a smaller repeat, with no new search, so it needn't be the lowest form at its coverage, and whether it would form wasn't calculated. Every cell was relaxed as a bicrystal with guests at one of its two boundaries, whose grains could part and slide, and then between perfect crystals as the clean one was. The guests are an ordered array, and not a random one. The dilute guest had no moment over 0.1 μB, so no cell has spin.", "tests": "On 15 ordered grain boundaries in 11 conductors, 25 Å of each crystal in the slab changed the resistance by at most 0.5%. Relaxing a region about 10 Å thicker around each of those boundaries changed its resistance by at most 2%. As a second code, SIESTA with TBtrans repeated 200 of our smaller ordered boundaries in PBEsol, on the same structures and by the same formula. Of those, 95 had a guest, and 183 were drawn at random. It gave no result on 2 more. Our DFT code's whole resistance differed from SIESTA's by a median 1.3%, and by at most 20%. In seven null tests, in which the guest was the host's own atom in a shaken supercell, the resistance came within 1.5% of the clean boundary's, and our margin for a real change is twice that. Without the refined run, what the guests add in the main method moved by a median 0.2% of the clean boundary's resistance, and by at most 3%, in 51 cells of 19 cases. A null test at copper's coherent twin was then 3.6% off, so without that run the margin is 7% at a boundary that reflects under a tenth.", "lab_check": "We found no usable measurement of what a known amount of an impurity adds to a boundary's resistance. On elemental metals' clean boundaries this method missed its lab check, as in earlier studies, since real polycrystals resisted up to several times as much.", "the_dilute_site": {"about": "In r²SCAN, PBEsol and RPBE, on r²SCAN's structures, scaled to each method's lattice, at a fixed length and at 0 K. A negative energy favours the boundary over the guest's lowest site in the bulk. In 20 tests, twice the area moved such an energy by about 0.04 eV on average (3 to 6% of the mean size), and by 0.2 eV at most. The lab check above isn't of these energies.", "sort": "in place of Ir", "distance_from_the_boundary's_plane_A": 1.36, "segregation_energy_eV": {"r²SCAN": -0.5, "PBEsol": -0.51, "RPBE": -0.48}}, "by_coverage": [{"guests_per_nm2": 1.38, "guests'_spacing_along_their_rows_and_between_those_A": [8.6, 8.4], "doubts": ["Some of these results are doubtful; see the notes after them."], "results": {"r²SCAN": {"specific_resistance_fOhm_m2": 0.643, "conductance_per_fOhm_m2": 0.8736, "perfect_crystal's_ballistic_conductance_per_fOhm_m2": 1.99, "percent_of_channels_reflected": 56.2, "program's_estimate_of_the_k_sum's_error_in_the_conductance_percent": 0.9}, "PBEsol": {"specific_resistance_fOhm_m2": 0.628, "conductance_per_fOhm_m2": 0.8891, "perfect_crystal's_ballistic_conductance_per_fOhm_m2": 2.01, "percent_of_channels_reflected": 55.8, "program's_estimate_of_the_k_sum's_error_in_the_conductance_percent": 0.8}, "LAK": {"specific_resistance_fOhm_m2": 0.675, "conductance_per_fOhm_m2": 0.8434, "perfect_crystal's_ballistic_conductance_per_fOhm_m2": 1.96, "percent_of_channels_reflected": 57.0, "program's_estimate_of_the_k_sum's_error_in_the_conductance_percent": 1.0}, "PBEsol+SOC": {"specific_resistance_fOhm_m2": 0.663, "conductance_per_fOhm_m2": 0.8408, "perfect_crystal's_ballistic_conductance_per_fOhm_m2": 1.9, "percent_of_channels_reflected": 55.8, "program's_estimate_of_the_k_sum's_error_in_the_conductance_percent": 0.8}}, "clean_boundary's_specific_resistance_fOhm_m2": {"r²SCAN": 0.575, "PBEsol": 0.563, "LAK": 0.603, "PBEsol+SOC": 0.602}, "added_resistance_fOhm_m2": {"r²SCAN": 0.068, "PBEsol": 0.065, "LAK": 0.072, "PBEsol+SOC": 0.062}, "added_as_percent_of_the_clean": {"r²SCAN": 12, "PBEsol": 12, "LAK": 12, "PBEsol+SOC": 10}, "agreement": "All 4 methods with a value have it raise the resistance, by 10% to 12%.", "in_r²SCAN": {"guest's_neighbours_within_1.25_times_its_shortest_bonds_A": {"Ir": [2.53, 2.53, 2.61, 2.61, 2.63, 2.63, 2.67, 2.7, 2.7, 2.79, 2.79]}, "widening_over_the_clean_boundary_A": -0.03, "grains'_slide_from_the_start_A": 0.01, "largest_change_in_a_distance_under_3.5_A_from_the_start_A": 0.01, "guest's_Bader_charge_e": 1.07}, "notes_on_the_results": {"doubts": ["In r²SCAN and PBEsol and LAK and PBEsol+SOC this cell or the clean one lacks the second, refined self-consistent run, so their difference is less sure."]}}, {"guests_per_nm2": 2.76, "guests'_spacing_along_their_rows_and_between_those_A": [5.4, 6.7], "doubts": ["Some of these results are doubtful; see the notes after them."], "results": {"r²SCAN": {"specific_resistance_fOhm_m2": 0.71, "conductance_per_fOhm_m2": 0.8263, "perfect_crystal's_ballistic_conductance_per_fOhm_m2": 2.0, "percent_of_channels_reflected": 58.6, "program's_estimate_of_the_k_sum's_error_in_the_conductance_percent": 0.8}, "PBEsol": {"specific_resistance_fOhm_m2": 0.693, "conductance_per_fOhm_m2": 0.8391, "perfect_crystal's_ballistic_conductance_per_fOhm_m2": 2.0, "percent_of_channels_reflected": 58.1, "program's_estimate_of_the_k_sum's_error_in_the_conductance_percent": 0.8}, "LAK": {"specific_resistance_fOhm_m2": 0.747, "conductance_per_fOhm_m2": 0.7969, "perfect_crystal's_ballistic_conductance_per_fOhm_m2": 1.97, "percent_of_channels_reflected": 59.5, "program's_estimate_of_the_k_sum's_error_in_the_conductance_percent": 0.8}, "PBEsol+SOC": {"specific_resistance_fOhm_m2": 0.714, "conductance_per_fOhm_m2": 0.8064, "perfect_crystal's_ballistic_conductance_per_fOhm_m2": 1.9, "percent_of_channels_reflected": 57.6, "program's_estimate_of_the_k_sum's_error_in_the_conductance_percent": 0.8}}, "clean_boundary's_specific_resistance_fOhm_m2": {"r²SCAN": 0.575, "PBEsol": 0.563, "LAK": 0.603, "PBEsol+SOC": 0.602}, "added_resistance_fOhm_m2": {"r²SCAN": 0.135, "PBEsol": 0.13, "LAK": 0.144, "PBEsol+SOC": 0.113}, "added_as_percent_of_the_clean": {"r²SCAN": 23, "PBEsol": 23, "LAK": 24, "PBEsol+SOC": 19}, "agreement": "All 4 methods with a value have it raise the resistance, by 19% to 24%.", "in_r²SCAN": {"guest's_neighbours_within_1.25_times_its_shortest_bonds_A": {"Ir": [2.54, 2.54, 2.63, 2.63, 2.64, 2.64, 2.66, 2.71, 2.71, 2.72, 2.72]}, "widening_over_the_clean_boundary_A": -0.06, "grains'_slide_from_the_start_A": 0.05, "largest_change_in_a_distance_under_3.5_A_from_the_start_A": 0.06, "guest's_Bader_charge_e": 1.08}, "notes_on_the_results": {"doubts": ["In r²SCAN and PBEsol and LAK and PBEsol+SOC this cell or the clean one lacks the second, refined self-consistent run, so their difference is less sure."]}}, {"guests_per_nm2": 5.52, "guests'_spacing_along_their_rows_and_between_those_A": [2.7, 6.7], "doubts": ["Some of these results are doubtful; see the notes after them."], "results": {"r²SCAN": {"specific_resistance_fOhm_m2": 0.783, "conductance_per_fOhm_m2": 0.7796, "perfect_crystal's_ballistic_conductance_per_fOhm_m2": 2.0, "percent_of_channels_reflected": 61.0, "program's_estimate_of_the_k_sum's_error_in_the_conductance_percent": 0.7}, "PBEsol": {"specific_resistance_fOhm_m2": 0.757, "conductance_per_fOhm_m2": 0.7979, "perfect_crystal's_ballistic_conductance_per_fOhm_m2": 2.01, "percent_of_channels_reflected": 60.4, "program's_estimate_of_the_k_sum's_error_in_the_conductance_percent": 0.7}, "LAK": {"specific_resistance_fOhm_m2": 0.823, "conductance_per_fOhm_m2": 0.7512, "perfect_crystal's_ballistic_conductance_per_fOhm_m2": 1.97, "percent_of_channels_reflected": 61.8, "program's_estimate_of_the_k_sum's_error_in_the_conductance_percent": 0.7}, "PBEsol+SOC": {"specific_resistance_fOhm_m2": 0.785, "conductance_per_fOhm_m2": 0.7629, "perfect_crystal's_ballistic_conductance_per_fOhm_m2": 1.9, "percent_of_channels_reflected": 59.9, "program's_estimate_of_the_k_sum's_error_in_the_conductance_percent": 0.8}}, "clean_boundary's_specific_resistance_fOhm_m2": {"r²SCAN": 0.575, "PBEsol": 0.563, "LAK": 0.603, "PBEsol+SOC": 0.602}, "added_resistance_fOhm_m2": {"r²SCAN": 0.208, "PBEsol": 0.194, "LAK": 0.22, "PBEsol+SOC": 0.184}, "added_as_percent_of_the_clean": {"r²SCAN": 36, "PBEsol": 35, "LAK": 36, "PBEsol+SOC": 31}, "agreement": "All 4 methods with a value have it raise the resistance, by 31% to 36%.", "in_r²SCAN": {"guest's_neighbours_within_1.25_times_its_shortest_bonds_A": {"Ir": [2.45, 2.45, 2.49, 2.49, 2.58, 2.58, 2.65, 2.68, 2.68], "Si": [2.72, 2.72]}, "widening_over_the_clean_boundary_A": -0.16, "grains'_slide_from_the_start_A": 0.22, "largest_change_in_a_distance_under_3.5_A_from_the_start_A": 0.13, "guest's_Bader_charge_e": 1.32}, "notes_on_the_results": {"doubts": ["In r²SCAN and PBEsol and LAK and PBEsol+SOC this cell or the clean one lacks the second, refined self-consistent run, so their difference is less sure."]}}], "the_boundary": {"about": "In r²SCAN, for the clean boundary in the periodic bicrystal. A bond joins atoms within 3.28 Å. An atom is disturbed if its neighbours lie, as a root mean square, over a tenth of the shortest bond from their places in either grain.", "lattice_constants_A": [3.845, 3.845, 3.845], "energy_J_m2": 0.97, "excess_volume_A3_per_A2": 0.23, "repeat's_area_A2": 18.1, "the_boundary's_plane_is": "a glide plane", "disturbed_atoms_per_nm2": 33.1, "net_bonds_missing_per_nm2": 22.1, "shortest_distances_A": {"bicrystal": {"Ir–Ir": 2.62}, "bulk": {"Ir–Ir": 2.72}}}, "structure_at_5.52_guests_per_nm2": {"guest's_place_among_the_atoms_between_counted_from_0": 10, "repeat_in_the_plane_A": [[2.7188, 0.0, 0.0], [0.0, 6.6597, 0.0]], "lower_crystal": {"fills_the_heights_below_A": 3.255, "vectors_A": [[-2.7188, 0.0, 0.0], [0.0, -6.6597, 0.0], [1.3594, -2.2199, 0.7849]], "atoms_A": [["Ir", 2.038, 3.883, 6.787]]}, "atoms_between_A": [["Ir", 2.038, 6.098, 3.654], ["Ir", 0.678, 3.878, 4.434], ["Ir", 2.038, 1.652, 5.207], ["Ir", 0.678, 6.098, 6.026], ["Ir", 2.038, 3.884, 6.771], ["Ir", 0.678, 1.679, 7.55], ["Ir", 2.038, 6.089, 8.382], ["Ir", 0.678, 3.883, 9.209], ["Ir", 2.037, 1.623, 9.897], ["Ir", 0.678, 6.129, 10.767], ["Si", 2.038, 3.877, 11.297], ["Ir", 0.678, 1.861, 12.153], ["Ir", 0.678, 4.799, 13.119], ["Ir", 2.038, 0.353, 13.942], ["Ir", 0.678, 2.547, 14.728], ["Ir", 2.038, 4.769, 15.466], ["Ir", 0.678, 0.332, 16.284], ["Ir", 2.038, 2.556, 17.054], ["Ir", 0.678, 4.767, 17.833], ["Ir", 2.038, 0.323, 18.626], ["Ir", 0.678, 2.547, 19.405], ["Ir", 2.038, 4.767, 20.192], ["Ir", 0.678, 0.33, 20.985], ["Ir", 2.038, 2.551, 21.758]], "upper_crystal": {"fills_the_heights_above_A": 22.161, "vectors_A": [[2.7188, 0.0, 0.0], [0.0, 6.6597, 0.0], [-1.3594, 2.2199, 0.7849]], "atoms_A": [["Ir", 2.038, 0.332, 18.629]]}}, "run_times": ["r²SCAN relaxation between two leads, in our DFT code, 2 runs (42 atoms): 56 to 238 s each on 16 vCPUs (AMD EPYC, AMD EPYC 9755).", "r²SCAN relaxation of a bicrystal and its third vector, in our DFT code, 2 runs (128 atoms): 101 to 429 s each on 32 vCPUs (AMD EPYC 9755).", "r²SCAN relaxation between two leads, in our DFT code, 2 runs (84 to 168 atoms): 254 to 605 s each on 32 vCPUs (AMD EPYC 9755, Intel Xeon).", "r²SCAN transmission in our DFT code, 2 runs (124 to 248 atoms): 112 to 328 s each on one H100.", "PBEsol transmission in our DFT code, 2 runs (124 to 248 atoms): 88 to 266 s each on one H100.", "LAK transmission in our DFT code, 2 runs (124 to 248 atoms): 101 to 353 s each on one H100.", "PBEsol+SOC transmission in our DFT code, 2 runs (124 to 248 atoms): 441 to 1,572 s each on one H100.", "r²SCAN transmission in our DFT code, 2 runs (62 atoms): 892 to 3,126 s each on 16 vCPUs (Intel Xeon Platinum 8259CL, Intel Xeon Platinum 8488C).", "PBEsol transmission in our DFT code, 2 runs (62 atoms): 503 to 1,085 s each on 16 vCPUs (AMD EPYC 9755, Intel Xeon).", "LAK transmission in our DFT code, 2 runs (62 atoms): 877 to 3,065 s each on 16 vCPUs (Intel Xeon, Intel Xeon Platinum 8488C).", "PBEsol+SOC transmission in our DFT code, 2 runs (62 atoms): 1,005 to 2,680 s each on 32 vCPUs (AMD EPYC, AMD EPYC 9755).", "r²SCAN relaxation of a bicrystal and its third vector, in our DFT code, 4 runs (32 to 64 atoms): 42 to 164 s each on 16 vCPUs (AMD EPYC, Intel Xeon 6975P-C)."]}